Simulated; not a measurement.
{"formula": "Ga3AlO6", "space_group": "P-1", "property": "band gap's change with temperature", "method": {"name": "the non-adiabatic theory of Allen, Heine and Cardona, with r²SCAN's electrons and harmonic phonons from displaced atoms in a supercell, and a learned potential's thermal expansion", "program": "VASP 6.6.1, with our DFT code for the Born charges, the electronic permittivity and the expansion's effect on the gap; UPET 0.3.1 for the learned potentials; phonopy 4.13.0 to test the phonons; and our own scripts for the force constants, the longest polar waves, Fröhlich's estimate and the expansion", "known_error": "In our tests on tetrahedral group IV, III–V and II–VI semiconductors, 12 slopes near 300 K were typically 12% off measurement, mostly too gentle, and 15 zero-point shifts 40% off (most against the values in Miglio et al., arXiv:2011.12765), mostly too large in size, but other crystals may err far more: in LiH the method missed nearly all of the gap's measured fall from 0 to 300 K."}, "notes": ["Each shift, and each change of the cell, is from the static crystal, whose atoms are at rest. A band edge's shift is positive upward in energy. The edges' wave vectors are the ground state's, and a real or warm crystal may order its valleys otherwise. Excitons, spin–orbit coupling and the phonons' anharmonicity are left out.", "The thermal expansion is by the quasi-harmonic approximation to first order, in the learned potential PET-OMAD, on a structure that the potential relaxed and DFT didn't. Its strains are put on the cell that is given, and DFT gives their effect on the gap.", "Such potentials' expansions are typically 10 to 20% off measurement, and sometimes far more, and they often err on which axis expands more.", "The phonons were calculated in one supercell, of 80 atoms and with one wave vector for its electrons, and interpolated to a mesh of 14×12×14, with a correction for longer polar waves.", "A broadening of the levels by 20 meV leaves the polar phonons' part of the slope unsure by about 20%, and usually too steep.", "Fröhlich's binding, αħω, is what the field of the polar phonons alone would give a carrier at its band edge, and is only for comparison. Its mass is the square of the mean of √m over directions and over the edge's bands, a polar phonon's energy from the edge.", "A band edge's k is in the reciprocal vectors of the cell that is given.", "The gap at 300 K is the ground state's gap plus the shift, so it has that gap's error.", "The remaining notes are on the crystal's structure and ground state.", "The gap in r²SCAN is typically 20 to 30% too narrow, by our tests."], "caution": "Some of these results are doubtful; see the notes after them.", "values": {"slope_at_300_K_meV_per_K": -0.78, "zero_point_shift_meV": -587, "shift_at_300_K_meV": -703, "change_from_0_to_300_K_meV": -116, "band_gap_at_300_K_in_r²SCAN_eV": 2.78, "by_vibrations_at_a_fixed_lattice": {"slope_at_300_K_meV_per_K": -0.62, "zero_point_shift_meV": -517, "shift_at_300_K_meV": -611}, "by_thermal_expansion": {"slope_at_300_K_meV_per_K": -0.16, "zero_point_shift_meV": -70, "shift_at_300_K_meV": -93}, "valence_edge_at_a_fixed_lattice": {"at": "a point near k = (0.14, 0.52, 0.58)", "slope_at_300_K_meV_per_K": 0.39, "zero_point_shift_meV": 355, "shift_at_300_K_meV": 413}, "conduction_edge_at_a_fixed_lattice": {"at": "Γ", "slope_at_300_K_meV_per_K": -0.24, "zero_point_shift_meV": -162, "shift_at_300_K_meV": -198}, "frohlich_coupling": {"hole": 5.3, "electron": 1.4}, "frohlich_binding_meV": {"hole": 412, "electron": 106}, "frohlich_mass_m_e": {"hole": 4.6, "electron": 0.31}, "mean_electronic_permittivity": 3.6, "mean_static_permittivity": 10.2, "mean_polar_phonon_meV": 78, "mean_phonon_meV": 52, "rms_displacement_along_one_axis_pm": {"O": {"0 K": 5.1, "300 K": 7.0}, "Al": {"0 K": 4.3, "300 K": 6.1}, "Ga": {"0 K": 3.5, "300 K": 6.2}}, "volume_change_in_a_learned_potential_percent": {"0 K": 0.87, "300 K": 1.16}, "axes_change_at_300_K_in_a_learned_potential_percent": {"a": 0.38, "b": 0.37, "c": 0.54}}, "measured": ["Measured on Al0.5Ga1.5O3 (alloy, monoclinic beta, C2/m): band gap 5.15 eV (film, XPS energy loss onset)."], "structure": {"cell": {"a": 6.001, "b": 6.244, "c": 6.498, "alpha": 71.31, "beta": 62.51, "gamma": 76.06}, "sites": [["Ga", "2i", 0.0764, 0.3186, 0.1892], ["Ga", "2i", 0.1054, 0.1787, 0.7049], ["Ga", "2i", 0.401, 0.8149, 0.2957], ["Al", "2i", 0.4206, 0.6808, 0.8207], ["O", "2i", 0.0618, 0.6551, 0.0613], ["O", "2i", 0.1294, 0.9929, 0.248], ["O", "2i", 0.2335, 0.3286, 0.3884], ["O", "2i", 0.2851, 0.6709, 0.6145], ["O", "2i", 0.3706, 0.998, 0.7633], ["O", "2i", 0.4497, 0.352, 0.9365]], "relaxed_in": "r²SCAN", "starting_structure": "an ordered model of a disordered alloy, made by putting other elements into a structure from the Materials Project or the Crystallography Open Database and relaxing it with the learned potential PET-OMat"}, "ground_state": {"method": "r²SCAN", "program": "our DFT code", "energy_above_hull_meV_per_atom": 3, "band_gap_eV": 3.48, "magnetic_order": "none"}, "notes_on_the_results": {"notes": ["A second learned potential, PET-MAD, gives its own expansion, likewise of a structure that it relaxed, which moves the gap by −63 meV at 0 K and −82 meV at 300 K, with a slope of −0.130 meV/K.", "Halving that mesh moves the shifts at 0 and 300 K by 16 and 13 meV, and the slope by 0.02 meV/K.", "Another valley lies close to the valence edge, and may shift differently.", "In VASP's runs for the vibrations, the gap between the wave vectors of the ground state's edges is 3.43 eV before any shift."]}, "run_times": {"this_property": ["Our DFT code, r²SCAN single point (20 atoms, 48 k-points): 13 s on 4 vCPUs (AMD EPYC).", "Our DFT code, r²SCAN single point, 7 runs (20 atoms, 210 k-points): 10 to 14 s each on 16 vCPUs (AMD EPYC), summing to 86 s.", "Our DFT code, r²SCAN DFPT permittivity and Born charges with their ground state (20 atoms, 48 k-points, 48-point k-mesh for the density and further k-points of its own for the field's response): 1.7 min on 4 vCPUs (Intel Xeon Platinum 8259CL).", "The learned potential PET-OMAD, relaxation, and quasi-harmonic phonons in supercells (20-atom unit cell): 2.7 min on 16 vCPUs (Intel Xeon).", "Our DFT code, r²SCAN single point with band energies, 7 runs (20 atoms, 48 k-points): from 6 s to 12 s (both of those: bands at 98 k-points) on 16 vCPUs (AMD EPYC), summing to 65 s.", "Our DFT code, r²SCAN single point with band energies, 4 runs (20 atoms, 48 k-points): from 8 s (bands at 1 k-point) to 11 s (bands at 22 k-points) on 4 vCPUs (AMD EPYC), summing to 39 s.", "The learned potential PET-MAD, relaxation, and quasi-harmonic phonons in supercells (20-atom unit cell): 4.1 min on 16 vCPUs (AMD EPYC)."]}}